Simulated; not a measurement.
{"formula": "CuP3O9", "space_group": "P2_12_12_1", "property": "effective masses", "method": {"name": "r²SCAN without spin–orbit coupling or phonons, as the bare bands' conductivity masses, averaged over each edge's carriers at 300 K", "program": "The DFT code and BoltzTraP2 26.3.1"}, "notes": ["A carrier's mass is the harmonic mean over directions.", "The distance to the next band is the least at one k-point, among the states within 0.1 eV of the edge.", "A density-of-states mass is that of one band with both spins which would hold as many carriers.", "The moments are held in their order, which a real crystal may have lost at 300 K. Another order, even of nearly the same energy, can halve or double a heavy mass.", "The remaining notes are on the crystal's structure and ground state.", "r²SCAN can choose the wrong magnetic order, or give one to a crystal that really has none."], "caution": "Some of these results are doubtful; see the notes after them.", "values": {"electron_mass_mₑ": 6.6, "electron_masses_by_direction_mₑ": {"along c": 5.0, "along a": 6.7, "along b": 9.3}, "electron_density_of_states_mass_mₑ": 3.3, "effective_density_of_conduction_states_at_300_K_per_cm3": 1.5e+20, "conduction_bottom_at": "Γ", "distance_to_the_next_conduction_band_of_its_spin_eV": 0.0, "distance_to_the_conduction_bottom_of_the_other_spin_eV": "over 5", "hole_mass_mₑ": 13, "hole_masses_by_direction_mₑ": {"along a": 7.4, "along c": 20, "along b": 25}, "hole_density_of_states_mass_mₑ": 9.2, "effective_density_of_valence_states_at_300_K_per_cm3": 7e+20, "valence_top_at": "Γ", "distance_to_the_next_valence_band_of_its_spin_eV": 0.0, "distance_to_the_valence_top_of_the_other_spin_eV": 0.05}, "structure": {"cell": {"a": 8.318, "b": 8.291, "c": 8.839}, "sites": [["Cu", "4a", 0.1524, 0.1258, 0.1149], ["P", "4a", 0.021, 0.3155, 0.8328], ["P", "4a", 0.187, 0.469, 0.306], ["P", "4a", 0.2003, 0.8201, 0.9212], ["O", "4a", 0.0415, 0.7662, 0.8319], ["O", "4a", 0.0786, 0.6041, 0.3499], ["O", "4a", 0.1161, 0.8824, 0.5776], ["O", "4a", 0.1118, 0.1777, 0.8996], ["O", "4a", 0.1394, 0.4556, 0.7824], ["O", "4a", 0.1516, 0.3659, 0.1702], ["O", "4a", 0.1552, 0.8885, 0.0716], ["O", "4a", 0.1919, 0.0788, 0.324], ["O", "4a", 0.219, 0.3526, 0.4492]], "relaxed_in": "r²SCAN", "starting_structure": "a calculated one from the Materials Project"}, "ground_state": {"method": "r²SCAN", "program": "dft", "energy_above_hull_meV_per_atom": 31, "magnetic_order": "ferromagnetic", "kind_of_order_is_decided_in_this_method": false}, "notes_on_the_results": {"notes": ["Electrons, whose edge lies at Γ: 5.03 mₑ along c, 6.69 along a and 9.29 along b, with a harmonic mean of 6.58. Their density-of-states mass, that of one band with both spins which would hold as many carriers as all their valleys do, is 3.28 mₑ. At the edge's own wavevector, the next band of its spin lies 0.15 eV higher. Among the states within 0.1 eV of the edge, that vertical distance falls to zero. The other spin's edge lies about 5.44 eV higher.", "HSE06 puts a band edge in another valley, so the masses may differ from these.", "The gap of these bands, 1.00 eV, is well under HSE06's, 2.31, but HSE06 can overstate the gaps of such compounds, so either may be the nearer.", "The remaining notes are on the crystal's structure and ground state.", "The magnetic order is undecided, since the lowest states are too close to rank with confidence.", "The gap depends on the order: in r²SCAN and on the same k-points, another state, with opposed spins and no net moment, has a gap that is 0.10 eV wider.", "Without a U, the gap in r²SCAN of a compound with moments on an open d shell can be several times too narrow."], "on_the_method": {"known_error": "We have no test on magnets or on bands as narrow as its electrons' and holes', whose masses depend strongly on the functional, and whose real carriers often hop as small polarons."}}, "run_times": {"this_property": ["r²SCAN single point with band energies, 8 runs (52 atoms, 90 k-points, spin-polarised): from 1.8 min (bands at 26 k-points) to 10 min (bands at 160 k-points) on 16 vCPUs, summing to 46 min.", "BoltzTraP2, band interpolation and Boltzmann transport (52 atoms, 24 bands, 294 irreducible k-points): 7 s on 4 vCPUs (AMD EPYC).", "Together these used 12 vCPU-hours."]}}